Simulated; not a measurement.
{"formula": "YbPuGe2O7", "space_group": "C2", "property": "orbital make-up of the electronic states", "method": {"name": "r²SCAN+U (U = 1 eV on Pu), with Löwdin's projections of the states", "program": "dft", "known_error": "We haven't tested it with a U on an f shell, and without a U another choice of orbitals often changes a share by 10 to 60% of itself, and typically moves a centre by 0.1 eV, or by 0.3 for an early metal's d and 0.7 for a metal's p."}, "notes": ["The DFT code projects the states on free atoms' orbitals, made orthogonal by Löwdin's method, and our own script averages over energy, so counts and shares are approximate.", "A shell's centre is the mean energy of the middle 80% of its filled states, over all its element's atoms, and its marks are the means around their 10% and 90% points. Its count includes its share of the bonds, so a formally empty shell has one too.", "What a shell has below the lowest energy that is counted, as in the 2s bands of N, O and F, is left out, so its count can be short.", "Energies are from the Fermi level, and states are counted down to −12 eV, or −17 for Ge 4s. A shell may have gaps between its marks, so its centre is a mean and needn't be a level. Weight in a distant band can pull a mark far out, and the centre too.", "The U lowers the filled states of the shell that it acts on and raises the empty ones, so these figures depend on its size.", "In reality the 5f states of Pu are much changed by spin–orbit coupling and by correlation, which are left out, so their figures are only a rough guide.", "Densities of states are of both spins, and are converged to about 5%, except beside narrow peaks and in dips. Those at the Fermi level are averaged over about 0.1 eV, so beside a steep edge they take in its tail.", "The rest of the states lies in shells that aren't named, such as most elements' outer s, or in no orbital, as between the atoms. Most metals' empty p shells aren't projected on, so their neighbours' counts and shares take in part of that weight.", "The d shells of Yb and Pu are wide enough to take in part of the neighbours' states, so their weight in the filled states and at the Fermi level can be too high.", "These states are calculated without spin–orbit coupling, which would split Yb 4f.", "The remaining notes are on the crystal's structure and ground state.", "r²SCAN binds trivalent Yb too weakly, by about 0.6 eV for each Yb atom beyond its usual error, and divalent YbCl₂ by 0.4, in our tests against measurement. It also puts Yb's filled 4f levels too high, which narrows the gap of a compound of divalent Yb or closes it.", "r²SCAN+U can choose the wrong magnetic order, or give one to a crystal that really has none."], "caution": "The crystal's structure or ground state is in some doubt; see the notes after the results.", "values": {"filled_shells": {"Yb 5d": {"electrons_per_atom": 1.0, "centre_eV": -4.86, "lower_mark_eV": -7.1, "upper_mark_eV": -3.4}, "Yb 4f": {"electrons_per_atom": 13.2, "centre_eV": -1.6, "lower_mark_eV": -2.5, "upper_mark_eV": -0.9}, "Pu 6d": {"electrons_per_atom": 1.2, "centre_eV": -5.04, "lower_mark_eV": -7.2, "upper_mark_eV": -3.4}, "Pu 5f": {"electrons_per_atom": 5.1, "centre_eV": -1.42, "lower_mark_eV": -3.7, "upper_mark_eV": -0.2}, "Ge 4s": {"electrons_per_atom": 0.5, "centre_eV": -9.21, "lower_mark_eV": -10.2, "upper_mark_eV": -7.2}, "Ge 4p": {"electrons_per_atom": 1.0, "centre_eV": -6.21, "lower_mark_eV": -7.5, "upper_mark_eV": -4.7}, "O 2p": {"electrons_per_atom": 4.9, "centre_eV": -4.49, "lower_mark_eV": -7.2, "upper_mark_eV": -3.1}}, "states_at_the_fermi_level_per_eV_per_atom": 0.71, "mean_states_per_eV_per_atom_in_ranges_from_the_fermi_level": {"−1.5 to 0 eV": 0.42, "−0.3 to 0 eV": 0.31, "0 to 0.3 eV": 0.3, "0 to 1.5 eV": 0.16}, "shares_at_the_fermi_level_percent": {"Pu 5f": 48, "Yb 4f": 48, "O 2p": 3, "the rest": 1}, "states_at_the_fermi_level_per_eV_per_atom_of_its_element": {"Yb 5d": 0.01, "Yb 4f": 3.72, "Pu 6d": 0.025, "Pu 5f": 3.73, "Ge 4s": 0.006, "Ge 4p": 0.006, "O 2p": 0.031}}, "structure": {"cell": {"a": 7.13, "b": 9.13, "c": 4.938, "beta": 101.09}, "sites": [["Yb", "2a", 0, 0, 0], ["Pu", "2a", 0, 0.6066, 0], ["Ge", "4c", 0.2237, 0.3121, 0.415], ["O", "2b", 0, 0.3557, 0.5], ["O", "4c", 0.1131, 0.803, 0.2733], ["O", "4c", 0.257, 0.4671, 0.2207], ["O", "4c", 0.276, 0.6532, 0.782]], "relaxed_in": "r²SCAN+U (U = 1 eV on Pu)", "starting_structure": "a calculated one from the Alexandria database"}, "ground_state": {"method": "r²SCAN+U", "program": "dft", "energy_above_hull_meV_per_atom": 32, "magnetic_order": "ferrimagnetic", "kind_of_order_is_decided_in_this_method": false}, "notes_on_the_results": {"notes": ["Within 1.5 eV of the Fermi level the density of states, per eV and atom and averaged over about 0.1 eV, is highest (1.35) at −0.90 eV. It stays above half of that from −1.03 to −0.78 eV. Unaveraged, it is under 0.002, as in a gap or a very light band, from about +0.12 to +1.38 eV.", "The remaining notes are on the crystal's structure and ground state.", "The crystal's relaxation moved far from the starting structure.", "The ground state's moments on plutonium are the spins alone, without the orbital moments that spin–orbit coupling brings. The real moments on plutonium, and their order, may be quite different, or they may vanish.", "The magnetic order is undecided, since the lowest states are too close to rank with confidence.", "The electrons with a U may settle in several states, and this is the lowest that a search found in this cell.", "The ground state's Fermi level lies about 0.1 eV above a gap of about 0.7 eV, with 1 electron between them for every 11 atoms, and about 0.1 eV below a gap of about 1.3 eV, with 1 hole between them for every 11 atoms.", "The crystal comes out as a metal with its U, which suits insulators: a U favours moments, and an order of charges or orbitals that would open a gap can be missed."]}, "run_times": {"this_property": ["r²SCAN+U single point with density of states, with its SCF unconverged (11 atoms, 392 k-points, 2,016-point k-mesh for the density of states, spin-polarised): 5.2 min on 16 vCPUs (Intel Xeon).", "r²SCAN+U single point with density of states (11 atoms, 392 k-points, 2,016-point k-mesh for the density of states, spin-polarised): 15 min on 16 vCPUs (Intel Xeon).", "Together these used 5.4 vCPU-hours."]}}